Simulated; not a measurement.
{"formula": "K2CaSi2O5(CO3)", "space_group": "P6_322", "property": "effective masses", "method": {"name": "r²SCAN without spin–orbit coupling or phonons, as the bare bands' conductivity masses, averaged over each edge's carriers at 300 K", "program": "The DFT code and BoltzTraP2 26.3.1", "known_error": "In our tests against HSE06 with spin–orbit coupling, r²SCAN's mean masses were 8% off for the electrons of 12 semiconductors and 13% off for the holes of nine, which were mostly too light."}, "notes": ["A carrier's mass is the harmonic mean over directions.", "The distance to the next band is the least at one k-point, among the states within 0.1 eV of the edge.", "Values are capped at 50 mₑ. A heavier mass is only rough, and the interpolation's noise can make it far too light.", "The remaining notes are on the crystal's structure and ground state.", "The gap in r²SCAN is typically 20 to 30% too narrow, by our tests."], "values": {"electron_mass_mₑ": 0.57, "electron_masses_by_direction_mₑ": {"in the ab plane": 0.53, "along c": 0.68}, "electron_density_of_states_mass_mₑ": 0.57, "effective_density_of_conduction_states_at_300_K_per_cm3": 1.1e+19, "conduction_bottom_at": "Γ", "distance_to_the_next_conduction_band_eV": 0.17, "hole_mass_mₑ": 1.5, "hole_masses_by_direction_mₑ": {"in the ab plane": 1.0, "along c": "over 50"}, "hole_density_of_states_mass_mₑ": 2.8, "effective_density_of_valence_states_at_300_K_per_cm3": 1.2e+20, "valence_top_at": "A", "distance_to_the_next_valence_band_eV": 0.0}, "structure": {"cell": {"a": 5.035, "c": 17.917}, "sites": [["K", "4e", 0, 0, 0.1296], ["Ca", "2c", "1/3", "2/3", 0.25], ["Si", "4f", "1/3", "2/3", 0.0337], ["C", "2d", "1/3", "2/3", 0.75], ["O", "4f", "1/3", "2/3", 0.1216], ["O", "6g", 0.4037, 0, 0], ["O", "6h", 0.8138, 0.6276, 0.25]], "relaxed_in": "r²SCAN", "starting_structure": "a calculated one from the Open Quantum Materials Database"}, "ground_state": {"method": "r²SCAN", "program": "dft", "energy_above_hull_meV_per_atom": 0, "magnetic_order": "none"}, "notes_on_the_results": {"notes": ["The valence band comes within 0.02 eV of its top at Γ too.", "Holes, whose edge lies at A: 1.03 mₑ in the ab plane and over 94000 along c, with a harmonic mean of 1.55. Their band comes within 0.02 eV of that edge at Γ, where the gap counts as direct. Their density-of-states mass, with all bands and valleys, is 2.85 mₑ. Two bands meet at the edge, to within 5 meV."]}, "run_times": {"this_property": ["r²SCAN single point with band energies, 6 runs (28 atoms, 50 k-points): from 9 s (bands at 20 k-points) to 44 s (bands at 320 k-points) on 16 vCPUs, summing to 2.4 min.", "r²SCAN single point with band energies (28 atoms, 50 k-points, bands at 1 k-point): 17 s on 4 vCPUs (Intel Xeon).", "BoltzTraP2, band interpolation and Boltzmann transport (28 atoms, 4 bands, 101 irreducible k-points): 9 s on 4 vCPUs (Intel Xeon).", "Together these used 40 vCPU-minutes."]}}